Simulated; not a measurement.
{"material": "amorphous Hf₀.₆Sc₀.₄O₁.₈ on GaN", "family": "amorphous insulators on GaN and silicon carbide", "design": {"channel": "GaN", "host": "Hf", "guest": "Sc", "share": 0.4, "nitrogen": 0}, "what": "one cell of amorphous Hf₀.₆Sc₀.₄O₁.₈", "formula": "Hf21Sc14O63", "method": "Quenched from the melt with the learned potential PET-MAD, which also gave the vibrations, and relaxed with its cell in r²SCAN (our DFT code). The gap with vibrations is from one snapshot, so its difference from the gap at rest is noisy. A gap is at Γ. It passes over one filled level for every 20 anions, and up to as many empty ones that are spread over fewer than ten atoms. The optical permittivity is from r²SCAN in VASP.", "check_against_measurements": {"summary": "Barriers for holes were compared with 18 photoemission values from three groups, mostly of simple oxides on GaN. A change of insulator within one group's values was 0.63 eV off, against 1.03 eV for predicting no change, but among the metal oxides alone it was hardly better than predicting no change. Barriers for electrons failed the same check (1.6 eV off, no better than no change), and oxynitrides, the interface's own dipole and the other properties are unchecked.", "properties": {"barrier for holes": {"bar": "missed, with an error in a change of 0.63 eV, where 0.5 was allowed and predicting no change gives 1.03", "least_change_taken_as_resolved": "0.65 eV"}}, "failed": {"barrier for electrons": "an error in a change of 1.63 eV, against a bar of 0.50 and 1.60 for predicting no change"}}, "caveats": ["The hybrid's gaps of these glasses can miss those of real films by about 2 eV either way. Silica's is 9.9 eV against a measured 8.9 (Afanas'ev and Stesmans, 2000), and MgO's barriers on GaN are 2.3 eV for holes and 0.1 for electrons, against a measured 1.2 and 2.8 (Supardan and colleagues, 2019)."], "caution": "Some of these results are doubtful; see the notes after them.", "quench_ps": 13.8, "partly_crystallised": false, "density_g_cm3": 6.873, "optical_permittivity_zz": 3.986, "gap_ev": {"r2scan": 4.589, "hse06": 5.758, "dielectric_dependent_pbe0": 6.531, "dielectric_dependent_pbe0_with_vibrations": 6.272}, "cations": {"Hf": {"anions_around": 6.095, "median_bond_angstrom": 2.085}, "Sc": {"anions_around": 5.714, "median_bond_angstrom": 2.092}}, "largest_force_left_ev_angstrom": 0.056, "structure_from_learned_potential": {"lattice_angstrom": [[10.907, 0.0, 0.0], [0.0, 10.907, 0.0], [0.0, 0.0, 10.907]], "sites_fractional": [["Hf", 0.8045, 0.565, 0.6536], ["Hf", 0.785, 0.0929, 0.623], ["Hf", 0.9567, 0.5346, 0.3847], ["Sc", 0.2714, 0.5901, 0.4104], ["Sc", 0.4801, 0.0729, 0.3386], ["O", 0.8919, 0.8094, 0.61], ["O", 0.6806, 0.6698, 0.2132], ["Hf", 0.6106, 0.1708, 0.0996], ["O", 0.7601, 0.0651, 0.0621], ["O", 0.1541, 0.7388, 0.8053], ["O", 0.8657, 0.2519, 0.8939], ["O", 0.6343, 0.4334, 0.2569], ["O", 0.8814, 0.5279, 0.1218], ["Hf", 0.2944, 0.2535, 0.5581], ["O", 0.5603, 0.4193, 0.4696], ["O", 0.4554, 0.2102, 0.4666], ["O", 0.9245, 0.6567, 0.7827], ["O", 0.0815, 0.1577, 0.8931], ["Sc", 0.1155, 0.0369, 0.6532], ["O", 0.1817, 0.2676, 0.1789], ["Sc", 0.5949, 0.6888, 0.8737], ["O", 0.2524, 0.5489, 0.0912], ["Hf", 0.3316, 0.7924, 0.7858], ["O", 0.5658, 0.0073, 0.1929], ["Sc", 0.4701, 0.5338, 0.646], ["O", 0.8698, 0.4102, 0.7269], ["Sc", 0.5542, 0.2794, 0.6221], ["Hf", 0.544, 0.8303, 0.5818], ["O", 0.8131, 0.9028, 0.2496], ["O", 0.4808, 0.6558, 0.5113], ["O", 0.3568, 0.8461, 0.6113], ["O", 0.7583, 0.5376, 0.915], ["O", 0.7207, 0.2416, 0.5369], ["O", 0.0345, 0.0671, 0.3311], ["O", 0.2182, 0.6265, 0.5777], ["Sc", 0.6058, 0.6097, 0.376], ["Hf", 0.0712, 0.7123, 0.6438], ["O", 0.3168, 0.807, 0.9772], ["O", 0.9573, 0.1332, 0.6724], ["O", 0.1196, 0.5531, 0.3119], ["Hf", 0.1519, 0.0878, 0.1948], ["O", 0.9499, 0.7199, 0.3418], ["O", 0.8286, 0.0231, 0.457], ["O", 0.6236, 0.9941, 0.6172], ["Hf", 0.1371, 0.8697, 0.9666], ["Hf", 0.1939, 0.3878, 0.0461], ["Sc", 0.5612, 0.0435, 0.798], ["Hf", 0.8675, 0.074, 0.2544], ["O", 0.0478, 0.7077, 0.0327], ["O", 0.2334, 0.0806, 0.5135], ["Hf", 0.447, 0.3727, 0.3316], ["O", 0.222, 0.968, 0.797], ["O", 0.7251, 0.1979, 0.2693], ["O", 0.4157, 0.1402, 0.7273], ["O", 0.7253, 0.7917, 0.9585], ["O", 0.9821, 0.098, 0.1076], ["Sc", 0.675, 0.8446, 0.1339], ["Sc", 0.4032, 0.9546, 0.0917], ["O", 0.1197, 0.8733, 0.5601], ["O", 0.5135, 0.8603, 0.7961], ["O", 0.2431, 0.7621, 0.3362], ["O", 0.3153, 0.0154, 0.2733], ["O", 0.5401, 0.5766, 0.0149], ["O", 0.768, 0.5366, 0.4622], ["Hf", 0.7266, 0.3587, 0.8458], ["Sc", 0.0155, 0.2902, 0.7834], ["Hf", 0.6963, 0.5191, 0.1032], ["O", 0.7732, 0.008, 0.8014], ["O", 0.1804, 0.2302, 0.7017], ["O", 0.6825, 0.7063, 0.7059], ["O", 0.3955, 0.3717, 0.6566], ["O", 0.9775, 0.5652, 0.5627], ["O", 0.4287, 0.6359, 0.7879], ["O", 0.4653, 0.9193, 0.4337], ["O", 0.6353, 0.4556, 0.7021], ["O", 0.6549, 0.2087, 0.7605], ["O", 0.9111, 0.3616, 0.3582], ["Hf", 0.9493, 0.5753, 0.9567], ["Hf", 0.277, 0.9055, 0.4488], ["Hf", 0.2775, 0.1474, 0.863], ["Sc", 0.8253, 0.8286, 0.7987], ["O", 0.6583, 0.3351, 0.0204], ["O", 0.6746, 0.7778, 0.4504], ["O", 0.058, 0.4322, 0.923], ["O", 0.4258, 0.5549, 0.2857], ["O", 0.2469, 0.0416, 0.0232], ["O", 0.9744, 0.9135, 0.8852], ["Hf", 0.9048, 0.0802, 0.9393], ["Hf", 0.8402, 0.8405, 0.4321], ["O", 0.474, 0.2325, 0.2173], ["Hf", 0.7369, 0.3435, 0.3874], ["O", 0.4945, 0.0832, 0.9731], ["Sc", 0.0945, 0.7243, 0.219], ["Sc", 0.4038, 0.6448, 0.1109], ["O", 0.3101, 0.3074, 0.941], ["O", 0.2872, 0.3869, 0.4265], ["O", 0.1229, 0.8928, 0.1505], ["O", 0.4953, 0.8021, 0.1234]]}, "structure_after_r2scan": {"lattice_angstrom": [[11.395, -0.191, 0.027], [-0.191, 11.091, -0.222], [0.027, -0.222, 10.302]], "sites_fractional": [["Hf", 0.814, 0.5653, 0.668], ["Hf", 0.7793, 0.1015, 0.6461], ["Hf", 0.9447, 0.5395, 0.359], ["Sc", 0.2706, 0.5758, 0.4094], ["Sc", 0.4859, 0.0719, 0.3344], ["O", 0.9054, 0.8235, 0.617], ["O", 0.6602, 0.6708, 0.223], ["Hf", 0.6203, 0.1646, 0.0954], ["O", 0.7768, 0.0853, 0.0723], ["O", 0.1457, 0.7514, 0.7958], ["O", 0.8514, 0.2245, 0.852], ["O", 0.6386, 0.4329, 0.2646], ["O", 0.8831, 0.547, 0.1571], ["Hf", 0.3041, 0.2465, 0.5669], ["O", 0.5657, 0.4236, 0.4841], ["O", 0.465, 0.2135, 0.4654], ["O", 0.9289, 0.6622, 0.7983], ["O", 0.0649, 0.1884, 0.9068], ["Sc", 0.0874, 0.0466, 0.574], ["O", 0.191, 0.2588, 0.1879], ["Sc", 0.575, 0.7198, 0.8921], ["O", 0.2822, 0.5219, 0.0946], ["Hf", 0.3213, 0.7594, 0.7521], ["O", 0.5723, 0.0004, 0.1856], ["Sc", 0.493, 0.5258, 0.6681], ["O", 0.8767, 0.4129, 0.7262], ["Sc", 0.5595, 0.2823, 0.6255], ["Hf", 0.5411, 0.8412, 0.571], ["O", 0.8137, 0.9083, 0.2489], ["O", 0.4914, 0.6582, 0.5392], ["O", 0.3562, 0.8649, 0.601], ["O", 0.785, 0.5195, 0.9309], ["O", 0.727, 0.2532, 0.5568], ["O", 0.0286, 0.0751, 0.3639], ["O", 0.2278, 0.6511, 0.5844], ["Sc", 0.61, 0.6027, 0.3959], ["Hf", 0.0642, 0.7294, 0.6259], ["O", 0.3096, 0.839, 0.934], ["O", 0.9529, 0.1433, 0.6455], ["O", 0.1136, 0.5574, 0.3188], ["Hf", 0.1514, 0.0869, 0.2175], ["O", 0.9502, 0.7282, 0.3441], ["O", 0.8202, 0.0217, 0.4693], ["O", 0.6132, 0.0098, 0.6126], ["Hf", 0.1325, 0.8697, 0.9629], ["Hf", 0.1928, 0.3744, 0.0459], ["Sc", 0.5175, 0.0483, 0.7811], ["Hf", 0.8651, 0.0798, 0.2697], ["O", 0.0709, 0.7021, 0.043], ["O", 0.2456, 0.0815, 0.4757], ["Hf", 0.4575, 0.3669, 0.3365], ["O", 0.1476, 0.9926, 0.7529], ["O", 0.7186, 0.191, 0.2861], ["O", 0.3789, 0.1334, 0.7152], ["O", 0.7222, 0.7949, 0.9771], ["O", 0.9912, 0.0973, 0.1269], ["Sc", 0.6636, 0.8417, 0.1518], ["Sc", 0.4002, 0.9512, 0.0697], ["O", 0.1227, 0.8647, 0.5031], ["O", 0.5056, 0.8547, 0.7756], ["O", 0.2736, 0.7414, 0.3132], ["O", 0.329, 0.0089, 0.2532], ["O", 0.5545, 0.5662, 0.0122], ["O", 0.7713, 0.5385, 0.4667], ["Hf", 0.7345, 0.3509, 0.8477], ["Sc", 0.0049, 0.2904, 0.7636], ["Hf", 0.6982, 0.5203, 0.1068], ["O", 0.7901, 0.9975, 0.8021], ["O", 0.1618, 0.2369, 0.6758], ["O", 0.6953, 0.6944, 0.733], ["O", 0.4092, 0.3687, 0.67], ["O", 0.9752, 0.5803, 0.5573], ["O", 0.4219, 0.6293, 0.8057], ["O", 0.4735, 0.9079, 0.4092], ["O", 0.6456, 0.4476, 0.7169], ["O", 0.6304, 0.2012, 0.7785], ["O", 0.9048, 0.362, 0.3552], ["Hf", 0.958, 0.5744, 0.9715], ["Hf", 0.2894, 0.8981, 0.4252], ["Hf", 0.2299, 0.1358, 0.8461], ["Sc", 0.8271, 0.823, 0.8159], ["O", 0.6735, 0.3318, 0.0306], ["O", 0.681, 0.7778, 0.4618], ["O", 0.0536, 0.435, 0.9369], ["O", 0.4376, 0.5478, 0.3026], ["O", 0.2294, 0.0405, 0.0131], ["O", 0.9654, 0.9088, 0.9231], ["Hf", 0.9133, 0.0811, 0.9465], ["Hf", 0.8393, 0.8429, 0.4349], ["O", 0.4876, 0.2273, 0.2126], ["Hf", 0.7397, 0.3451, 0.3966], ["O", 0.5, 0.0754, 0.972], ["Sc", 0.1035, 0.7352, 0.2353], ["Sc", 0.4213, 0.6249, 0.1255], ["O", 0.2908, 0.2957, 0.9244], ["O", 0.3023, 0.3847, 0.4331], ["O", 0.1292, 0.8981, 0.1683], ["O", 0.4927, 0.7929, 0.0726]]}, "notes_on_the_results": {"known_limit": "Against 12 measured cases on GaN and SiC, ten of this method's conduction edges were within about 0.8 eV, as often high as low. MgO's was about 3 eV too low, and that of an oxide of Al and Ti 1.5 eV too high. So a change in the barrier for electrons between insulators was no better than predicting none. "}, "run_times": ["r²SCAN and HSE06 on the channel's crystal in our DFT code (4 atoms): 11 s on 16 vCPUs (Intel Xeon).", "melt, quench and vibrations of the glass with PET-MAD, 6 runs (98 atoms): 1,134 to 1,281 s each on 4 vCPUs (Intel Xeon).", "r²SCAN relaxation of the glass in our DFT code, 6 runs (98 atoms): 154 to 332 s each on 16 vCPUs (AMD EPYC, Intel Xeon).", "levels of the glass in our DFT code, once with HSE06 and twice with dielectric-dependent PBE0, 6 runs (98 atoms): 350 to 711 s each on 16 vCPUs (AMD EPYC, Intel Xeon).", "melt and quench of the insulator on the channel with PET-MAD, 10 runs (289 atoms): 847 to 1,602 s each on 16 vCPUs (AMD EPYC, Intel Xeon).", "r²SCAN relaxation of the stack in our DFT code, 10 runs (379 atoms): 498 to 1,521 s each on 16 vCPUs (AMD EPYC)."]}